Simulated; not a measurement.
{"formula": "In14BiSb", "space_group": "Amm2", "property": "orbital make-up of the electronic states", "method": {"name": "r²SCAN, with Löwdin's projections of the states", "program": "our DFT code", "known_error": "In our tests on 61 crystals, our DFT code and VASP agreed within 0.05 eV on a centre and 1 point on a share nine times in ten, but another choice of orbitals often changes a share by 10 to 60% of itself, and typically moves a centre by 0.1 eV, or by 0.3 for an early metal's d and 0.7 for a metal's p."}, "notes": ["Our DFT code projects the states on free atoms' orbitals, made orthogonal by Löwdin's method, and our own script averages over energy, so counts and shares are approximate.", "A shell's centre is the mean energy of the middle 80% of its filled states, over all its element's atoms, and its marks are the means around their 10% and 90% points. Its count includes its share of the bonds, so a formally empty shell has one too.", "Energies are from the Fermi level, and states are counted down to −17 eV. A shell may have gaps between its marks, so its centre is a mean and needn't be a level. Weight in a distant band can pull a mark far out, and the centre too.", "Densities of states are of both spins, and are converged to about 5%, except beside narrow peaks and in dips. Those at the Fermi level are averaged over about 0.1 eV, so beside a steep edge they take in its tail.", "The rest of the states lies in shells that aren't named, such as most elements' outer s, or in no orbital, as between the atoms.", "These states are calculated without spin–orbit coupling, which would split Bi 6p, In 5p and Sb 5p."], "caution": "The crystal's structure or ground state is in some doubt; see the notes after the results.", "structure": {"cell": {"a": 7.675, "b": 6.436, "c": 17.886}, "sites": [["In", "2a", 0, 0, 0.0047], ["In", "2a", 0, 0, 0.5], ["In", "4c", 0.2495, 0, 0.6311], ["In", "4c", 0.2595, 0, 0.1359], ["In", "4d", 0, 0.2495, 0.2427], ["In", "4e", 0.5, 0.2496, 0.0176], ["In", "8f", 0.2369, 0.2502, 0.3854], ["Bi", "2b", 0.5, 0, 0.7696], ["Sb", "2b", 0.5, 0, 0.2726]], "relaxed_in": "r²SCAN", "starting_structure": "a calculated one from the Alexandria database"}, "values": {"filled_shells": {"In 5s": {"electrons_per_atom": 1.3, "centre_eV": -4.84, "lower_mark_eV": -8.3, "upper_mark_eV": -1.3}, "In 5p": {"electrons_per_atom": 1.7, "centre_eV": -3.38, "lower_mark_eV": null, "upper_mark_eV": -0.5}, "Bi 6s": {"electrons_per_atom": 1.8, "centre_eV": -10.76, "lower_mark_eV": -11.9, "upper_mark_eV": -4.6}, "Bi 6p": {"electrons_per_atom": 3.0, "centre_eV": -2.8, "lower_mark_eV": -6.8, "upper_mark_eV": -0.5}, "Sb 5s": {"electrons_per_atom": 1.7, "centre_eV": -8.83, "lower_mark_eV": -11.1, "upper_mark_eV": -3.3}, "Sb 5p": {"electrons_per_atom": 3.2, "centre_eV": -2.82, "lower_mark_eV": -6.5, "upper_mark_eV": -0.6}}, "states_at_the_fermi_level_per_eV_per_atom": 0.42, "mean_states_per_eV_per_atom_in_ranges_from_the_fermi_level": {"−1.5 to 0 eV": 0.46, "−0.3 to 0 eV": 0.45, "0 to 0.3 eV": 0.43, "0 to 1.5 eV": 0.48}, "shares_at_the_fermi_level_percent": {"In 5p": 65, "In 5s": 20, "Bi 6p": 6, "Sb 5p": 6, "Sb 5s": 1, "the rest": 2}, "states_at_the_fermi_level_per_eV_per_atom_of_its_element": {"In 5s": 0.097, "In 5p": 0.31, "Bi 6s": 0.032, "Bi 6p": 0.41, "Sb 5s": 0.043, "Sb 5p": 0.4}}, "ground_state": {"method": "r²SCAN", "program": "our DFT code", "energy_above_hull_meV_per_atom": 68, "magnetic_order": "none"}, "notes_on_the_results": {"notes": ["Part of In 5p lies far down, among the s bands, which pull its lower mark down to −8.0 eV, so that isn't given as a value.", "Within 1.5 eV of the Fermi level the density of states, per eV and atom and averaged over about 0.1 eV, is highest (0.51) at +0.90 eV. Within 1.5 eV of the Fermi level it is lowest (0.42) at +0.15 eV.", "The remaining notes are on the crystal's structure and ground state.", "The crystal's relaxation moved far from the starting structure."]}, "run_times": {"this_property": ["Our DFT code, r²SCAN single point with density of states (16 atoms, 180 k-points, 1,089-point k-mesh for the density of states): 3.3 min on 16 vCPUs (Intel Xeon)."]}}